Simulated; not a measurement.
{"film": "amorphous In–Ga–Zn oxide (In:Ga:Zn = 2:1:1)", "defect": "one H in an oxygen vacancy", "method": "Plane-wave PAW DFT in VASP 6.6.1, with the potentials In_d, Ga_d_GW, Zn, O and H, at 450 eV, in a periodic amorphous cell of about 72 metal atoms, made self-consistent at the one k-point (¼, ¼, ¼). Each run begins with a rough one in PBEsol, which in a charged cell gives a BRMIX warning, as it starts from neutral atoms. Every run is a single point at a structure that r²SCAN relaxed in our DFT code, in a cell that a learned potential had quenched. A defect's structure is a minimum from a search about one site. It needn't be the lowest there, nor its charge the stable one. The cell has one defect for about 100 O, and a uniform background cancels any charge. Its O are matched to the perfect film's by the least movement, which also names any vacant site, and a distance from the defect is from the nearest of that site and its H. r²SCAN and LAK are meta-GGAs, and HSE06 is a screened hybrid. A shift is a core electron's binding energy, as XPS sees it, less its element's mean in the perfect cell. An initial-state shift has no hole, and is that of the depth of r²SCAN's 1s level, for the metals too. A shift with the hole comes from the cost in total energy of taking an electron from one atom's O 1s, In 3d, Ga 2p or Zn 2p shell and out of the cell, while the valence electrons relax, without spin, and the atoms and the other core electrons are held. That cost less the 1s level's depth is set against its mean over eight O, or two atoms of that metal, drawn at random from the perfect cell, and the difference is added to the initial-state shift. A defect's cell is aligned with the perfect one on the levels of the half of the atoms that lie furthest from the defect. The atoms described are any hydroxyl's O, the nearest metal to any H on metal and, where electrons are trapped, the nearby metal or pair of metals whose spheres gain most s electrons in r²SCAN. Beside an H, those must also match the metals that hold the electrons in our DFT code. If that leaves no O or no metal, the most changed one is added, which is that within 4 Å whose 1s level the defect moves most, up or down. In, Ga and Zn count as bonded to O within 2.65, 2.35 and 2.5 Å, and to H within 2.45, 2.2 and 2.25, and H to O within 1.3.", "film's_making": "The film is modelled by 8 cubic, periodic and stoichiometric cells of 171 atoms, with no surface and no hydrogen of their own. A learned potential cooled each from a melt, at 10 K/ps from 1,900 to 700 K, at no pressure. r²SCAN relaxed the cells to zero pressure, though a cube keeps a shear stress of about 1 GPa, and aged them: it put a vacancy (neutral, and +2) or a proton at each O, or a hydride beside each metal atom, relaxed, undid that and relaxed again, and kept any form that was over 0.04 eV lower with no O–O or metal–metal bond. A wider search can still find lower ones. A sputtered or ALD film isn't made so, and its structure may differ.", "known_errors": "An initial-state shift can have the wrong sign beside a defect: in our first 450 or so defects, r²SCAN's hole added 0.4 to 1.0 eV at a hydroxyl, and took 0.3 to 1.0 eV from a metal with trapped electrons, 0.2 ± 0.1 from a hydride's metal and 0.1 ± 0.2 from an O beside a vacancy. Beside a charged defect that was alone, with no free carriers, the shifts would be roughly 0.2 eV higher for each positive charge and lower for each negative one, which can be 100% of them, and that isn't added. The few drawn atoms leave the zero of the shifts with a hole unsure by about 0.04 eV, or 8% of a shift of 0.5 eV. In five defects' cells, a cutoff of 600 eV or four k-points moved r²SCAN's shifts by at most 0.01 eV, or 2% of their mean size. Between gases, such shifts were within about 5% of those of PySCF with all electrons, though each metal had only two or three gases. No larger cell was tried, and no second code has repeated a film.", "lab_check": "Against hydroxyls' measured O 1s shifts in eight crystalline hydroxides and oxyhydroxides, r²SCAN's were 14% (0.16 eV) off on average, mostly too small, which passes our bar of 25%. LAK's and HSE06's were 12% off. In amorphous InGaZnO₄, ZnGa₂O₄ and ZnAl₂O₄, seven separations of O 1s from a metal's line, less the same in that metal's own oxide, were 92% (0.23 eV) off in r²SCAN, which misses that bar, though the sources themselves scatter by 0.1 to 0.3 eV. The shifts of metal–metal bonds in GaSe and InSe had the right sign and were 33% too small, but are too few for a test. No shift at a vacancy or a hydride was checked.", "series": "XPS shifts: single H atoms in oxygen vacancies in amorphous In–Ga–Zn oxide (In:Ga:Zn = 2:1:1)", "cell": {"name": "cell 4, site 79", "atoms_with_no_defect": "In36 Ga18 Zn18 O99", "side_Å": 13.0, "film's_density_g/cm³": 6.1}, "charge": "−1", "hydrogen_is": "H on metal", "metals_about_the_vacant_site_in_the_perfect_film": "In2Ga", "atoms_within_4_Å_of_the_defect_or_described_below,_by_their_numbers_in_this_cell,_xyz_in_Å": "the vacant site: -0.06 1.41 0.62; H 170: 0.00 0.00 0.00; Ga 42: 0.76 0.76 -1.17; In 12: -0.65 0.24 1.98; In 29: -1.03 3.22 1.57; O 98: 1.17 -0.69 -2.21; O 142: -0.07 2.23 -1.85; Zn 61: 2.41 1.86 1.47; O 95: -2.41 -0.55 0.97; Zn 54: -2.24 -1.37 -0.71; O 99: 2.47 1.17 -0.46; O 146: 1.13 3.34 2.26; O 156: 1.75 0.03 2.38; O 81: -2.40 0.17 -1.92; O 167: -0.91 -2.48 -1.61; O 80: 0.98 -2.79 1.10; Zn 56: -2.99 1.56 -0.62; O 127: -2.93 2.93 0.76; In 22: 1.01 -3.12 -0.95; Zn 62: -0.36 -1.30 -3.23; O 90: -0.84 2.08 4.06; O 93: 3.10 -1.90 -0.30; O 155: -0.60 5.02 0.37; O 164: -0.90 -1.43 3.33; Ga 46: 3.66 -0.22 -0.88; In 26: -1.17 4.35 -1.52; Ga 52: 0.74 3.02 4.03; In 6: 2.78 -1.94 1.96; O 114: 3.16 3.67 0.55; In 35: -1.64 1.56 -3.25", "about_this_form": ["A wider search in r²SCAN has since found a lower form at this site and charge.", "In r²SCAN this form's highest filled level lies over the conduction edge or within 0.3 eV of it, so in a larger cell the band may take its electrons.", "Its H is bonded as at charge +1, and metals nearby trap the two further electrons. Except in Ga-rich films with no In, such forms nearly always lie over their site's form at +1 in HSE06, even with the Fermi level at the conduction edge."], "atoms": [{"line": "O 1s of atom 98", "is": "the most changed O within 4 Å", "neighbours_(and_how_many_O_each_metal_has)": "Ga at 1.83 Å (3 O), Zn at 1.93 Å (4 O), Zn at 1.99 Å (5 O)", "from_the_defect_Å": 2.6, "in_the_perfect_film": "Ga at 1.84 Å (4 O), Zn at 1.99 Å (5 O), Zn at 2.04 Å (5 O), In at 2.64 Å (6 O)", "moved_from_there_Å": 0.44, "initial-state_shift_in_r²SCAN_eV": -0.35, "of_which_the_change_from_the_perfect_film_eV": -0.32, "shift_with_the_hole_eV": {"r²SCAN": -0.24, "LAK": -0.25, "HSE06": -0.29}}, {"line": "Ga 2p of atom 42", "is": "the nearest metal to an H on metal", "neighbours": "O at 1.82, 1.83 and 1.90 Å; H at 1.59 Å; nearest metal Ga at 3.07 Å", "from_the_defect_Å": 1.59, "in_the_perfect_film": "O at 1.82, 1.84, 1.87 and 1.90 Å; nearest metal Zn at 3.09 Å", "moved_from_there_Å": 0.32, "initial-state_shift_in_r²SCAN_eV": -0.06, "of_which_the_change_from_the_perfect_film_eV": -0.04, "shift_with_the_hole_eV": {"r²SCAN": -0.3, "LAK": -0.34, "HSE06": -0.35}}, {"line": "In 3d of atom 12", "is": "a metal with a share of the trapped electrons", "neighbours": "O at 2.17, 2.18 and 2.44 Å; H at 2.10 Å; nearest metal In at 3.03 Å", "from_the_defect_Å": 1.89, "in_the_perfect_film": "O at 2.08, 2.10, 2.19, 2.22 and 2.24 Å; nearest metal Zn at 3.31 Å", "moved_from_there_Å": 0.37, "s_electrons_gained_in_r²SCAN": 0.17, "initial-state_shift_in_r²SCAN_eV": 0.43, "of_which_the_change_from_the_perfect_film_eV": 0.14, "shift_with_the_hole_eV": {"r²SCAN": -0.41, "LAK": -0.42, "HSE06": -0.47}}, {"line": "In 3d of atom 29", "is": "a metal with a share of the trapped electrons", "neighbours": "O at 2.08, 2.11, 2.21 and 2.27 Å; nearest metal In at 3.03 Å", "from_the_defect_Å": 2.26, "in_the_perfect_film": "O at 2.05, 2.15, 2.15, 2.19, 2.25 and 2.63 Å; nearest metal Ga at 2.99 Å", "moved_from_there_Å": 0.15, "s_electrons_gained_in_r²SCAN": 0.1, "initial-state_shift_in_r²SCAN_eV": 0.02, "of_which_the_change_from_the_perfect_film_eV": -0.1, "shift_with_the_hole_eV": {"r²SCAN": -0.61, "LAK": -0.67, "HSE06": -0.67}}], "other_atoms_within_4_Å": {"columns": "the atom (and its neighbours), its distance from the defect in Å, its initial-state shift in r²SCAN, and the change in that from the perfect film, in eV", "rows": ["O 142 (In3Ga) 2.60 -0.26 0.03", "Zn 61 (5 O) 2.65 0.15 -0.01", "O 95 (In2Zn) 2.65 -0.39 -0.23", "Zn 54 (4 O) 2.72 -0.21 -0.20", "O 99 (InGa2Zn) 2.76 0.74 0.05", "O 146 (InGaZn2) 2.80 0.48 -0.08", "O 156 (In2Zn2) 2.88 0.23 0.01", "O 81 (InZn3, was InZn4) 3.08 -0.32 -0.20", "O 167 (In2Zn2) 3.09 0.25 0.20", "O 80 (In3) 3.16 0.20 -0.17", "Zn 56 (4 O) 3.19 -0.38 -0.05", "O 127 (In2Zn) 3.25 -0.68 -0.08", "In 22 (5 O, was 6 O) 3.41 0.27 0.08", "Zn 62 (4 O, was 5 O) 3.50 -0.03 0.01", "O 90 (Ga2Zn, was In2GaZn) 3.60 0.42 -0.12", "O 93 (In2Ga2) 3.65 0.76 -0.06", "O 155 (In2Ga) 3.66 0.04 -0.12", "O 164 (In3Zn) 3.73 -0.08 -0.10", "Ga 46 (4 O) 3.77 0.33 0.01", "In 26 (5 O) 3.80 0.16 0.06", "Ga 52 (4 O) 3.86 0.12 -0.11", "In 6 (6 O) 3.91 0.33 0.08", "O 114 (In2Zn2) 3.93 -0.40 0.04", "In 35 (6 O) 3.96 -0.90 -0.03"]}, "initial-state_shifts_in_r²SCAN_of_the_cell's_98_O": {"mean_change_from_the_perfect_film_of_the_15_within_4_Å_eV": -0.08, "greatest_eV": {"here": 0.79, "at_the_same_sites_in_the_perfect_film": 0.82}, "number_over_+0.8_eV": {"here": 0, "at_the_same_sites_in_the_perfect_film": 1}}, "rough_addition_to_the_shifts_beside_the_defect_if_it_were_alone,_with_no_background_or_free_carriers,_as_a_point_charge_in_the_film's_calculated_static_permittivity_eV": -0.19, "mean_seconds_for_one_hole_on_16_vCPUs,_with_the_last_two_starting_from_r²SCAN's_orbitals": {"the start in PBEsol": 259, "r²SCAN": 433, "LAK": 610, "HSE06": 2828}, "run_times": ["r²SCAN ground state, with core levels and field gradients, in VASP, 2 runs (171 atoms): 772 to 851 s each on 16 vCPUs (AMD EPYC).", "single points with a core hole in r²SCAN, then LAK, then HSE06, in VASP, 4 runs (171 atoms): 3,306 to 5,157 s each on 16 vCPUs (AMD EPYC, Intel Xeon).", "LAK ground state, with core levels and field gradients, in VASP (171 atoms): 789 s on 16 vCPUs (AMD EPYC).", "HSE06 ground state, with core levels and field gradients, in VASP (171 atoms): 2,939 s on 16 vCPUs (Intel Xeon)."]}